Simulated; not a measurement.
{"material": "amorphous Ge₂₇Sb₂₅S₂₄Se₂₄", "family": "selector and phase-change alloys", "design": {"base": "Ge", "second": "Sb", "second_percent": 25, "third": "S", "third_percent": 24, "fourth": "Se", "fourth_percent": 24}, "nominal_atomic_percent": {"Ge": 27.0, "S": 24.0, "Sb": 25.0, "Se": 24.0}, "method": "One cell of this glass, which learned potentials quenched from the melt and DFT then relaxed. One cell's values scatter about the glass's. The melts were cooled under a load, which was chosen to bring six trial glasses near their measured densities. So fast a quench leaves more disorder than a real glass has, and the composition may really crystallise or unmix. VASP then calculated the cells in r²SCAN+rVV10 at one k-point, without spin. A cell counts as relaxed if no force is over 0.15 eV/Å. A learned potential proposes how the ions follow a strain or a field, and directions in which it slides are pinned. That can leave one cell's modulus a fifth too high. The moduli are Voigt's averages, an upper bound. Neighbours are counted within 0.4 Å of the sum of their covalent radii but not across four-membered rings, and their means are over the atoms. The mean bond length averages each kind of bond's median. The formation energy is from the elements' crystals and molecules, whose runs had their own cutoff and k-meshes, with no correction. The electrons' responses are plain r²SCAN's. The spectrum is of independent electrons on a finer mesh, with the empty bands raised by HSE06's shift. Tauc's line is fitted where α is 100,000 to 400,000 per cm. The index is at 1550 nm, from that spectrum alone. The index leaves out the defects' absorption, below the Tauc gap or under 0.25 eV in r²SCAN. A nearly gapless cell's index can be a fifth from the others'.", "check_against_measurements": {"summary": "Against measurements on chalcogenide films and glasses, this method's mean error, and its root-mean-square error in a change, were: density 3% low and 4% (32 cases, and 1 with no value); Young's modulus 14% low and 20% (32 cases); index 7% high and 11% (18 cases); dielectric constant κ 4% high and 24% (8 cases, and 2 with no value); Tauc gap 22% low and 29% (27 cases). Over amorphous materials of all sorts, they were 1% high and 2% for 50 bond lengths, and 1% high and 13% for 53 coordination numbers. Between like materials the Tauc gap did no better than predicting no change. There were too few cases to judge dielectric constant κ. No formation energy or thermal conductivity was compared.", "properties": {"density": {"bar": "met", "least_change_taken_as_resolved": "10%"}, "Young's modulus": {"bar": "missed, with an error in a change of 20%, against a bar of 13% and 44% for predicting no change", "least_change_taken_as_resolved": "22%"}, "refractive index": {"bar": "missed, with an error in a change of 11%, against a bar of 3.5% and 22% for predicting no change", "least_change_taken_as_resolved": "13%"}, "mean bond length": {"bar": "missed, with an error in a change of 2.7% among films, against a bar of 2% and 22% for predicting no change", "least_change_taken_as_resolved": "4%"}, "mean coordination number": {"bar": "missed, with an error in a change of 13% (15% among films), against a bar of 10% and 69% for predicting no change", "least_change_taken_as_resolved": "17%"}}, "failed": {"Tauc gap, between like materials": "an error in a change of 29%, against a bar of 9% and 24% for predicting no change"}}, "atoms_in_the_cell": {"Ge": 26, "S": 23, "Sb": 24, "Se": 23}, "density_g_per_cm3": 4.584, "youngs_modulus_gpa": 27.036, "mean_coordination": 2.812, "mean_bond_length_angstrom": 2.507, "formation_energy_ev_per_atom": -0.131, "static_dielectric_constant": 19.181, "refractive_index": 3.393, "tauc_gap_ev": 0.921, "bulk_modulus_gpa": 19.853, "shear_modulus_gpa": 10.619, "electronic_dielectric_constant": 10.46, "hse06_gap_between_levels_at_gamma_ev": 1.118, "failures": [], "structure_from_the_learned_potential": {"cubic_cell_side_angstrom": 13.87, "positions_angstrom": {"Ge": [[8.594, 2.816, 13.054], [1.61, 11.457, 13.587], [3.336, 13.604, 2.005], [11.957, 6.236, 4.734], [2.979, 2.519, 4.053], [3.792, 7.403, 0.504], [5.091, 10.807, 0.796], [1.282, 0.806, 12.158], [10.04, 12.123, 3.269], [11.436, 9.649, 5.55], [10.527, 0.376, 0.719], [7.938, 7.621, 13.789], [4.396, 9.844, 7.088], [10.556, 5.205, 1.202], [5.568, 0.565, 5.908], [6.213, 13.45, 8.913], [9.866, 0.271, 5.567], [0.04, 3.11, 10.114], [11.498, 8.633, 1.352], [4.147, 13.131, 11.055], [12.097, 1.949, 8.964], [12.538, 12.012, 11.179], [0.321, 5.951, 1.833], [8.083, 3.392, 5.616], [0.031, 2.807, 5.927], [11.751, 3.943, 5.691]], "S": [[5.013, 7.273, 2.61], [11.459, 8.464, 10.989], [9.954, 6.478, 13.353], [8.489, 13.603, 3.764], [1.294, 13.66, 0.335], [10.35, 3.22, 11.704], [6.727, 10.545, 2.334], [6.038, 5.625, 8.763], [10.604, 6.796, 2.865], [5.069, 13.063, 0.633], [3.991, 13.004, 8.813], [8.434, 0.652, 13.46], [3.309, 1.072, 5.708], [0.114, 2.69, 12.358], [10.322, 11.911, 1.112], [2.058, 7.857, 11.675], [0.751, 2.425, 3.847], [3.665, 4.594, 4.577], [11.679, 0.002, 12.405], [2.991, 11.336, 11.777], [3.103, 4.662, 10.709], [6.388, 13.157, 11.158], [3.803, 2.017, 2.047]], "Sb": [[2.941, 7.434, 9.389], [12.05, 11.22, 7.624], [13.168, 9.412, 9.537], [5.736, 6.902, 12.471], [2.491, 2.85, 9.143], [8.089, 4.903, 10.004], [2.654, 9.957, 1.669], [5.555, 4.711, 3.038], [8.608, 9.942, 12.714], [0.628, 6.991, 4.314], [0.914, 11.896, 3.136], [2.307, 10.188, 8.709], [1.962, 12.034, 5.8], [7.723, 11.944, 7.236], [8.453, 2.617, 8.201], [1.244, 5.591, 12.183], [13.149, 9.423, 3.485], [6.899, 7.206, 7.136], [7.346, 8.202, 2.557], [0.283, 6.975, 8.236], [9.751, 11.625, 9.302], [10.125, 0.902, 10.686], [5.789, 9.81, 12.204], [9.208, 8.879, 10.11]], "Se": [[4.535, 7.595, 6.213], [2.558, 5.262, 1.013], [0.537, 13.456, 10.29], [13.505, 7.598, 0.295], [13.184, 5.461, 10.23], [1.153, 9.546, 6.409], [8.779, 3.651, 1.44], [3.554, 1.406, 11.845], [13.269, 0.862, 7.146], [6.517, 2.223, 4.282], [10.893, 7.467, 6.441], [13.355, 10.689, 13.07], [12.63, 4.075, 1.449], [10.157, 2.685, 4.45], [5.891, 1.906, 8.242], [7.524, 5.596, 4.791], [1.509, 4.275, 7.056], [6.708, 3.562, 11.789], [6.428, 9.964, 8.423], [9.377, 10.135, 4.44], [11.83, 13.086, 4.48], [11.078, 4.029, 7.969], [4.379, 11.3, 5.189]]}}, "structure_relaxed_by_dft": {"cubic_cell_side_angstrom": 13.87, "positions_angstrom": {"Ge": [[8.65, 2.862, 13.04], [1.581, 11.426, 13.628], [3.423, 13.59, 2.007], [11.909, 6.211, 4.656], [3.049, 2.528, 4.07], [3.749, 7.376, 0.472], [5.067, 10.799, 0.735], [1.18, 0.794, 12.199], [9.91, 12.085, 3.406], [11.38, 9.66, 5.616], [10.532, 0.318, 0.972], [7.918, 7.556, 13.688], [4.425, 9.818, 6.977], [10.566, 5.202, 1.179], [5.674, 0.722, 6.015], [6.202, 13.389, 8.956], [9.69, 0.333, 5.62], [13.868, 3.064, 10.073], [11.53, 8.648, 1.167], [4.082, 13.09, 11.055], [11.983, 2.022, 8.872], [12.173, 12.313, 11.642], [0.323, 5.929, 1.77], [8.139, 3.626, 5.85], [0.079, 2.87, 5.893], [11.76, 3.919, 5.594]], "S": [[5.033, 7.273, 2.511], [11.372, 8.532, 11.109], [9.985, 6.448, 13.294], [8.351, 13.596, 3.788], [1.353, 13.659, 0.38], [10.429, 3.284, 11.742], [6.79, 10.556, 2.158], [6.234, 5.505, 8.61], [10.569, 6.809, 2.817], [5.108, 13.067, 0.562], [3.968, 12.954, 8.811], [8.585, 0.649, 13.232], [3.38, 1.084, 5.723], [0.166, 2.789, 12.343], [10.344, 11.816, 1.272], [2.14, 7.848, 11.528], [0.818, 2.406, 3.823], [3.719, 4.607, 4.593], [12.043, 0.232, 13.092], [2.867, 11.329, 11.728], [3.175, 4.616, 10.561], [6.322, 13.074, 11.208], [3.884, 1.993, 2.073]], "Sb": [[2.949, 7.368, 9.23], [12.114, 11.172, 7.738], [13.205, 9.417, 9.736], [5.678, 6.868, 12.41], [2.487, 2.781, 9.064], [8.28, 4.767, 9.96], [2.656, 9.967, 1.754], [5.595, 4.698, 3.016], [8.511, 9.95, 12.652], [0.55, 7.048, 4.203], [0.746, 11.839, 3.089], [2.335, 10.136, 8.59], [1.89, 12.026, 5.727], [7.707, 11.923, 7.181], [8.605, 2.283, 8.463], [1.375, 5.563, 12.105], [13.009, 9.455, 3.434], [7.003, 7.153, 6.973], [7.362, 8.188, 2.453], [0.2, 6.998, 8.251], [9.729, 11.661, 9.264], [10.093, 0.934, 10.786], [5.692, 9.744, 12.135], [9.197, 8.907, 10.061]], "Se": [[4.604, 7.593, 6.097], [2.526, 5.178, 1.084], [0.254, 13.44, 10.418], [13.542, 7.53, 0.181], [13.235, 5.481, 10.261], [1.067, 9.592, 6.322], [8.777, 3.655, 1.439], [3.454, 1.384, 11.764], [13.428, 0.958, 7.194], [6.626, 2.322, 4.398], [10.896, 7.434, 6.424], [13.342, 10.611, 13.071], [12.626, 4.057, 1.522], [10.1, 2.663, 4.459], [5.964, 1.901, 8.494], [7.507, 5.747, 4.555], [1.559, 4.328, 7.021], [6.764, 3.645, 11.81], [6.408, 9.94, 8.343], [9.249, 10.087, 4.584], [11.694, 13.044, 4.648], [11.138, 4.186, 7.864], [4.345, 11.295, 5.104]]}}, "run_times": ["melt and quench on a learned NEP in LAMMPS, and an anneal on PET-MAD-S 1.6, 6 runs (96 to 104 atoms): 989 to 1,549 s each on 4 vCPUs (AMD EPYC).", "r²SCAN+rVV10 relaxation in VASP, 6 runs (96 to 104 atoms): 461 to 2,947 s each on 16 vCPUs (AMD EPYC, Intel Xeon).", "r²SCAN response to a field in VASP, 4 runs (96 to 104 atoms): 1,153 to 3,457 s each on 16 vCPUs (AMD EPYC, Intel Xeon).", "r²SCAN+rVV10 force constants in VASP, 4 runs (96 to 104 atoms): 449 to 819 s each on 16 vCPUs (AMD EPYC, Intel Xeon).", "r²SCAN+rVV10 elastic constants in VASP, 6 runs (96 to 104 atoms): 638 to 1,421 s each on 16 vCPUs (AMD EPYC, Intel Xeon).", "HSE06 levels in VASP, 4 runs (96 to 104 atoms): 177 to 248 s each on 16 vCPUs (AMD EPYC, Intel Xeon).", "r²SCAN optical spectrum in VASP, 4 runs (96 to 104 atoms): 375 to 641 s each on 16 vCPUs (AMD EPYC, Intel Xeon)."]}